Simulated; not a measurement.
{"molecule": "SiH3(nPr)", "what": "The cross section and rate for the ionisation of propylsilane by electrons, with its polarisability, in the gas", "formula": "C3H10Si", "ligands": {"nPr": "propyl"}, "about": "Each species is calculated as one molecule in vacuum, in its lowest form found. Molecules are chosen to fill series, and some have never been made.", "series": ["The ions of Si(nPr)X3, in the gas", "The ions of SiH3X, in the gas", "The ions of SiHₙ(nPr), in the gas"], "method": {"structure": "The lowest form found of the neutral, a singlet, from starts that the learned potential OrbMol-v2 proposed. It was relaxed in ωB97X-D3(BJ), in PySCF.", "cross_section": "The binary-encounter-Bethe (BEB) model of Kim and Rudd (Phys. Rev. A 50, 3954), a formula with no fitted constant, on the binding and kinetic energies of Hartree–Fock orbitals from PySCF 2.15.1. Those are in def2-TZVP. The level with the largest share (98%) of the orbital that ωB97X-D3(BJ)'s ion lacks is moved to ωB97M-V's vertical ionisation energy, as is any that lies above that, and the others keep Hartree–Fock's energies, which are often too deep. The rates depend strongly on those levels, so they're rougher than the peak. It's the total over all the ions that a collision gives, but leaves out excitation followed by autoionisation. Orbitals of like energies are listed together. Atoms beyond Ne have that basis uncontracted, and SBKJC core potentials, after Huo and Kim (Chem. Phys. Lett. 319, 576). Ionisation from those cores is left out.", "on_G₀W₀'s_levels": "The same sum, on ωB97X-D3(BJ)'s orbitals in that basis, with their binding energies from PySCF's G₀W₀ (density-fitted, by analytic continuation), and with no level moved. Each estimates a band of the photoelectron spectrum, without spin–orbit coupling, though beyond about 20 eV a real band often breaks up into satellites. Levels that DFT puts deeper than 40 eV only keep DFT's energies, and are marked so. A level's make-up is Löwdin's, in the free atoms' orbitals.", "dipole_and_polarisability": "ωB97M-V without its VV10 term, in PySCF, with all electrons in x2c-TZVPPall and diffuse functions. The polarisability is the electronic part alone, from the dipole in small static fields."}, "checks_against_measurements": ["On 13 measured peak cross sections of main-group molecules (etchants, CO2 and halides of Si, Ga, Ge and Sn), BEB on Hartree–Fock's levels is off by a mean of 1.54 Å² (20.6%), and it misses the limits that were set beforehand (20% in values, 50% in their differences, and 85% of those with the right sign). Its mean signed error is -9.8%, and its largest is 3.71 Å². Its differences between related molecules are 38% off, and 10 of the 11 that are clearly not zero have the right sign. On those 13, BEB on G₀W₀'s levels is off by 22.7%, and misses the limits too. On 7 more (alcohols, oxides of nitrogen and C2H2), which are too few to judge, the two are off by 12.5% and 20.6%, or 16.1% and 19.5% with a rough value for SiMe4.", "The rates, and the cross sections away from the peak, aren't checked.", "On 240 measured photoelectron bands up to 20 eV, of 50 small closed-shell molecules with no metal (matched in order), G₀W₀ is off by a mean of 0.24 eV (1.6%) and at most 1.0 eV, which passes the limit of 3% that was set beforehand. On 58 measured first bands of closed shells, many with heavy atoms, G₀W₀ is off by a mean of 0.15 eV (1.3%) and at most 0.5 eV, which passes the limit of 3% that was set beforehand. Radicals' aren't checked.", "On 16 measured polarisabilities (of hydrides, halides, three metallocenes and OsO4), ωB97M-V is off by a mean of 0.31 Å³ (3.6%), which passes the limit of 6% that was set beforehand, as do its trends. It had no case like this one, so this counts as unchecked."], "vertical_ionisation_energy_eV": {"ωB97M-V": 10.68, "PBE0-D3(BJ)": 10.45, "r²SCAN-D4": 10.31, "B2GP-PLYP-D3(BJ)": 10.64, "CCSD(T)": 10.79}, "Hartree–Fock_orbitals_[binding_eV,kinetic_eV,electrons]": [[11.6, 29.3, 2, "moved to the ionisation energy"], [12.6, 18.6, 2], [12.6, 20.9, 2], [12.9, 25.8, 2], [13.3, 26.4, 2], [14.7, 25.2, 2], [14.8, 28.7, 2], [15.7, 25.9, 2], [17.2, 22.7, 2], [19.0, 12.8, 2], [21.9, 32.0, 2], [25.2, 33.6, 2], [28.7, 34.1, 2], [305.3, 435.9, 6]], "BEB_cross_section_Å²": {"12 eV": 0.157, "15 eV": 1.28, "20 eV": 4.2, "30 eV": 8.48, "50 eV": 11.8, "70 eV": 12.4, "100 eV": 11.9, "200 eV": 9.18, "500 eV": 5.27, "1000 eV": 3.16}, "its_peak": {"eV": 70, "Å²": 12.4}, "BEB_rate_coefficient_for_Maxwellian_electrons_m³_per_s": {"kT = 2 eV": {"value": 1.8e-16, "with_the_methods'_highest_and_lowest_ionisation_energies": [1.8e-16, 2e-16]}, "kT = 3 eV": {"value": 1.9e-15, "with_the_methods'_highest_and_lowest_ionisation_energies": [1.8e-15, 2e-15]}, "kT = 5 eV": {"value": 1.4e-14, "with_the_methods'_highest_and_lowest_ionisation_energies": [1.4e-14, 1.5e-14]}, "kT = 10 eV": {"value": 8.2e-14, "with_the_methods'_highest_and_lowest_ionisation_energies": [8.2e-14, 8.4e-14]}}, "on_G₀W₀'s_levels": {"G₀W₀_levels_[binding_eV,kinetic_eV,electrons,make-up]": [[11.0, 29.8, 2, "62% C 2p"], [12.1, 21.8, 4, "55% H 1s, 23% C 2p"], [12.4, 23.7, 2, "52% H 1s, 31% C 2p"], [12.7, 26.3, 2, "45% C 2p, 41% H 1s"], [13.9, 29.0, 2, "70% C 2p"], [14.0, 25.5, 2, "55% C 2p, 37% H 1s"], [14.8, 26.4, 2, "63% C 2p, 29% H 1s"], [16.1, 23.0, 2, "66% C 2p, 28% H 1s"], [17.6, 13.5, 2, "39% H 1s, 36% Si 3s"], [19.8, 32.5, 2, "35% H 1s, 32% C 2s"], [22.3, 34.1, 2, "48% C 2s, 28% H 1s"], [25.0, 34.8, 2, "63% C 2s, 25% H 1s"], [279.4, 435.5, 6, "99% C 1s", "DFT's"]], "BEB_cross_section_Å²": {"12 eV": 0.109, "15 eV": 1.61, "20 eV": 4.87, "30 eV": 9.52, "50 eV": 12.9, "70 eV": 13.4, "100 eV": 12.8, "200 eV": 9.84, "500 eV": 5.62, "1000 eV": 3.37}, "its_peak": {"eV": 68, "Å²": 13.4}, "BEB_rate_coefficient_for_Maxwellian_electrons_m³_per_s": {"kT = 2 eV": 2.1e-16, "kT = 3 eV": 2.2e-15, "kT = 5 eV": 1.7e-14, "kT = 10 eV": 9.3e-14}, "agreement": "Its first level, at 11.00 eV, is 3% above ωB97M-V's vertical ionisation energy. Its peak is 9% above that on Hartree–Fock's levels, and its rate at kT = 3 eV is 17% above theirs."}, "in_ωB97M-V": {"dipole_moment_D": 0.88, "mean_polarisability_Å³": 10.2}, "atoms_in_ωB97X-D3(BJ)_Å": "Si 0.000 0.000 0.000; H -1.189 0.781 -0.442; H 0.727 -0.475 -1.209; H 0.897 0.913 0.762; C -1.717 -2.182 3.215; C -1.285 -1.007 2.338; C -0.529 -1.440 1.075; H -2.382 -2.865 2.662; H -0.844 -2.767 3.549; H -2.256 -1.841 4.113; H -2.174 -0.418 2.049; H -0.651 -0.321 2.927; H -1.156 -2.118 0.469; H 0.369 -2.021 1.349", "run_times": ["ωB97X-D3(BJ) relaxations of a neutral species, with its vibrations, and its single points in four functionals and with spin–orbit coupling, and its ions at that structure, its Hartree–Fock orbitals and its dipole in small fields, in PySCF (14 atoms): 319 s on 4 vCPUs (AMD EPYC).", "ωB97X-D3(BJ) single points of a neutral and its cation, with the neutral's Hartree–Fock orbitals and G0W0 levels, in PySCF (14 atoms): 61 s on 4 vCPUs (AMD EPYC)."]}